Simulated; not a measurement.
{"formula": "C16H10Fe4O12S4", "space_group": "P-1", "property": "Bader charges", "method": {"name": "r²SCAN+rVV10, with Bader's analysis of the density", "program": "our DFT code", "known_error": "In our tests on over 100 crystals, our DFT code's and VASP's mean charges of an element differed by 0.01 e in the median, and by about 0.3 e at most, in perchlorates, where our DFT code's match a calculation with all the electrons."}, "notes": ["Sites are numbered by element in the order of the structure's list, and are given only where an element's atoms differ by 0.05 e or more.", "A Bader charge is not an oxidation state: in a salt it's usually smaller, and in an alloy it also counts how the atoms share the space.", "Our own script averages the atoms' charges, and gives any maximum of the density on a bond between two like atoms of a non-metal or metalloid to those atoms.", "The remaining notes are on the crystal's structure and ground state.", "In a crystal of molecules, the gap in r²SCAN+rVV10 was typically 35 to 45% narrower than by G₀W₀ in our tests."], "structure": {"cell": {"a": 8.161, "b": 9.12, "c": 9.671, "alpha": 85.23, "beta": 70.76, "gamma": 65.58}, "sites": [["Fe", "2i", 0.1581, 0.2667, 0.1316], ["Fe", "2i", 0.1843, 0.9959, 0.2251], ["H", "2i", 0.14, 0.4084, 0.5792], ["H", "2i", 0.2459, 0.4614, 0.403], ["H", "2i", 0.3405, 0.1152, 0.5043], ["H", "2i", 0.3841, 0.3708, 0.5183], ["H", "2i", 0.4531, 0.1649, 0.3284], ["C", "2i", 0.0592, 0.9631, 0.6938], ["C", "2i", 0.0925, 0.6265, 0.8134], ["C", "2i", 0.1679, 0.2453, 0.9491], ["C", "2i", 0.1955, 0.9019, 0.0684], ["C", "2i", 0.2312, 0.4265, 0.1189], ["C", "2i", 0.2872, 0.8214, 0.315], ["C", "2i", 0.2692, 0.3713, 0.4841], ["C", "2i", 0.3225, 0.2044, 0.4218], ["O", "2i", 0.1696, 0.2319, 0.8316], ["O", "2i", 0.2187, 0.9318, 0.643], ["O", "2i", 0.1993, 0.8446, 0.9657], ["O", "2i", 0.2546, 0.5594, 0.7785], ["O", "2i", 0.2779, 0.53, 0.1128], ["O", "2i", 0.3524, 0.707, 0.3716], ["S", "2i", 0.1243, 0.2081, 0.3696], ["S", "2i", 0.4345, 0.0527, 0.1086]], "relaxed_in": "r²SCAN+rVV10", "starting_structure": "a measured one from the Crystallography Open Database"}, "values": {"mean_charges_e": {"Fe": 0.79, "H": 0.05, "C": 0.74, "O": -1.19, "S": -0.3}, "charges_of_unlike_sites_e": {"H1": 0.02, "H2": 0.03, "H3": 0.06, "H4": 0.06, "H5": 0.07, "C1": 1.01, "C2": 1.01, "C3": 0.99, "C4": 1.01, "C5": 0.99, "C6": 1.01, "C7": 0.0, "C8": -0.09}, "mean_basin_volumes_Å3": {"Fe": 9.6, "H": 6.6, "C": 10.0, "O": 19.5, "S": 22.4}}, "ground_state": {"method": "r²SCAN+rVV10", "program": "our DFT code", "energy_above_hull_meV_per_atom": 272, "magnetic_order": "none"}, "notes_on_the_results": {"notes": ["The basins leave out 5% of the cell, where the density is under 0.001 electrons per bohr³.", "The remaining notes are on the crystal's structure and ground state.", "Its volume ends 9% smaller than in the measured structure from which it began. The calculation leaves out thermal and zero-point expansion."]}, "run_times": {"this_property": ["Our DFT code, r²SCAN+rVV10 single point with Bader charges (46 atoms, 75 k-points): 49 s on 16 vCPUs (AMD EPYC)."]}}